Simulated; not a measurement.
{"property": "capture of carriers at a defect's level", "host": "silicon", "formula": "Si", "space_group": "Fd-3m", "defect": "Ga on a site of Si next to Te on a site of Si", "symbol": "Ga_Si–Te_Si", "level": "(+1/0)", "series": ["Capture at the levels of Ga_Si–Te_Si in silicon", "Capture at the (+1/0) level of Ga_Si in silicon, alone and with a neighbouring defect", "Capture at the (+1/0) level of Te_Si in silicon, alone and with a neighbouring defect"], "method": "Every value is calculated by DFT, and not measured, in our plane-wave PAW DFT code. Each is under its method's name: the screened hybrid HSE06; DD-r²SCAN, which is r²SCAN with a share of 1/ε∞ = 0.089 of unscreened exact exchange; the middle-range hybrid HISS; or plain r²SCAN, whose gap is too narrow. The cell has 216 sites, on r²SCAN's lattice, with a shifted 2×2×2 k-mesh and smooth cutoffs centred on 300 eV (HSE06 and HISS) and 360 eV (DD-r²SCAN and r²SCAN). Each charge's start came from a search of many sites, shapes and spins in r²SCAN and HSE06, on an earlier build. HSE06 relaxed those starts. To find two states that a downhill path joins, one charge's structure is then given the other charge and relaxed. Each method relaxed both states at those spins, and followed each along the line through the minima, with closed shells kept unpolarised. Lower electronic states were searched for at both minima's structures, and not at the other points. The points take a looser SCF tolerance than the default, which moved a test's energy by under 0.2 meV. Where the carrier leaves its orbital on the defect, the difference of the two curves is extended as a straight line. Levels have Kumagai and Oba's correction (Phys. Rev. B 89, 195205), and count from that method's own band edges. Cross-sections follow Alkauskas, Yan and Van de Walle (Phys. Rev. B 90, 075202), on each method's anharmonic curves. All take HSE06's electron–phonon coupling with the bands within 26 meV of the edge, uncorrected for the cell's charge, and a point charge's Sommerfeld factor at HSE06's harmonic mean mass. That analysis is by our own code. There is no spin–orbit coupling, dispersion term, vibrational entropy or narrowing of the gap by vibrations.", "lab_check": {"result": "This kind missed most of the marks that were set before it was compared with measurements. Only its levels passed. The figures are HSE06's, mostly for Si, Ge and GaN, and no gate oxide or silicon nitride was checked.", "levels": "Passed in HSE06 and DD-r²SCAN, and missed in the other two. 55 of 57 were found, and missed by 0.13 eV on average (10% of the gap), and by up to 0.67. DD-r²SCAN's missed by 0.13, HISS's by 0.18 and r²SCAN's by 0.28. Differences within a host missed by 0.14 eV, which is 90% of their mean size, though those over 0.2 eV had the right sign in 93% of pairs. The only three in oxides (Ga₂O₃ and ZnO) were all about 0.4 eV too shallow (34 to 71% of their depth). HSE06's gaps of GaN and AlN are 8% too narrow, and the other hybrids' 5 to 16% too wide. Oxides' gaps may be further off.", "relaxation_energies": "Missed. 20 were too large by 0.17 eV on average (53% of the measured mean), as an offset and not a factor, and the other hybrids' were larger still. In GaN about 0.07 eV of that comes from how the measured ones are defined. Changes within a host were good to 28%, and those over 0.1 eV had the right sign in 96% of pairs. Ten phonon energies were 37% too low, largely as they leave out the ions beyond the cell.", "light": "Missed. All 16 energies were too low, by 0.45 eV on average (17%; DD-r²SCAN's missed by 12% and HISS's by 11%) and by up to 1.3 in ZnO, though changes over 0.2 eV within a host all had the right sign. Ten widths in GaN were within 11% on average, but their order was unreliable.", "cross_sections": "Missed badly. 30 of 44 got a value. The 16 that release under three times their relaxation energy were off by a median factor of 10, and by up to 10⁵. The other 14 were off by a median factor of about 6,000, and by up to 10¹⁰ or more, nearly all too low, as were all 7 at attractive centres.", "barriers": "Missed. The cross-sections' own had a value for only 11, which missed by 0.02 eV on average, or as much as their size. Of the 16 classical barriers on the curves, 8 were under 0.1 eV, and the rest were 0.12 to 2.3 eV. So a high barrier or a small cross-section here doesn't show that the real capture is slow."}, "known_error": "A random sample, of 69 levels of 25 defects, was repeated in HSE06 in a cell about twice as large, at one k-point. In gaps over 2 eV the levels moved by 0.3% of the gap on average, the relaxation energies by 1.5% of their mean and the barriers by 5% of theirs. In narrower gaps those were 1.3%, 7% and 27%, the last mostly in a few cases. Cross-sections typically moved under twofold, but at worst by over 10⁵ (in Ge). By the later, fuller set of those repeats, about one in nine distances between the minima, and one in seven Huang–Rhys factors, moved by 10% or more. Searching 26 crossings in all coordinates changed their barriers by about 20% of their mean, and lowered 5 by over 0.1 eV. In a small cell, VASP's HSE06 repeated 172 sums of the two relaxation energies to 0.3% of their mean in the wider gaps, and to 0.5% in the narrower. In one more it ended in another electronic state, and was 55% higher. A barrier that rests on an extended curve is rough. Searching 61 defects again, with three times the random moves, found a lower state at 7 of their 183 stable charges (4%).", "definitions": "Q is the mass-weighted distance along the straight line from the higher charge's minimum (x = 0) to the lower's (x = 1). A charge's relaxation energy is its energy at the other's structure above its own minimum. Its phonon energy is from the cell's curvature along Q about that minimum, and its Huang–Rhys factor counts the phonons in its relaxation. A barrier on the curves is the least classical energy at which the two states meet, with the carrier at its band's edge. Tunnelling or a crossing off the line can make a real activation energy far lower, and a repulsive centre's field adds to it. Marcus's is (released − λ)²/4λ, for the mean relaxation energy λ, where the two are within twofold. A capture is inverted if it releases more than the final charge's relaxation energy. Light's energies are vertical ones, between the level and that band's edge. They're given where they lie in the gap and both charges keep the carrier on the defect, and don't show that it glows. A width is at half height, for a Gaussian. It takes one vibration along the line for all those in the cell, and so is narrower than they would give wherever soft and stiff ones both take part. A cross-section is for direct capture by many phonons alone, into one final structure, and is the coefficient over √(3kT/m), with the density-of-states mass. It leaves out capture through excited or hydrogen-like states, other vibrations, Auger capture and light, so a real one can be far larger. The carrier is taken to be in its band, though many oxides trap holes by themselves. A host's atom between the sites, with an empty site beside it, has sometimes just swung aside by about 1 Å, with its bonds whole. A small v is a vacancy.", "notes_with_values_in_HSE06_unless_they_name_another_method": ["Some of these results are doubtful; see the notes after them."], "band_gap_eV": {"HSE06": 1.14, "DD-r²SCAN": 1.15, "HISS": 1.42, "r²SCAN": 0.77}, "level_above_valence_band_eV": {"HSE06": 1.08, "DD-r²SCAN": 1.03, "HISS": 1.37}, "distance_between_the_minima_u½Å": {"HSE06": 0.69, "DD-r²SCAN": 0.78, "HISS": 0.61}, "longest_move_of_an_atom_Å": {"HSE06": 0.04, "DD-r²SCAN": 0.04, "HISS": 0.03}, "states": [{"charge": 1, "net_spin_μB": 0, "structure_in_HSE06": "One Ga lies 0.35 Å from a 4-fold site of Si, with 3 Si at 2.37 Å and 1 Te at 2.72 Å. One Te lies on a 4-fold site of Si, with 3 Si at 2.59 Å and 1 Ga at 2.72 Å. Those two atoms are 2.72 Å apart.", "relaxation_energy_eV": {"HSE06": 0.02, "DD-r²SCAN": 0.03, "HISS": 0.02}, "phonon_energy_meV": {"HSE06": 20, "DD-r²SCAN": 20, "HISS": 23}, "Huang_Rhys_factor": {"HSE06": 1.1, "DD-r²SCAN": 1.5, "HISS": 1.0}}, {"charge": 0, "net_spin_μB": 1, "structure_in_HSE06": "One Ga lies 0.31 Å from a 4-fold site of Si, with 3 Si at 2.37 Å and 1 Te at 2.72 Å. One Te lies on a 4-fold site of Si, with 3 Si at 2.61 Å and 1 Ga at 2.72 Å. Those two atoms are 2.72 Å apart.", "relaxation_energy_eV": {"HSE06": 0.02, "DD-r²SCAN": 0.02, "HISS": 0.02}, "phonon_energy_meV": {"HSE06": 18, "DD-r²SCAN": 18, "HISS": 20}, "Huang_Rhys_factor": {"HSE06": 1.0, "DD-r²SCAN": 1.3, "HISS": 0.9}}], "electron_capture": {"reaction": "Ga_Si–Te_Si(+1) + e⁻ → Ga_Si–Te_Si(0)", "centre": "attractive", "energy_released_eV": {"HSE06": 0.06, "DD-r²SCAN": 0.12, "HISS": 0.05}, "barrier_rests_on_an_extended_curve_in": "DD-r²SCAN", "barrier_on_the_curves_eV": {"HSE06": 0.03, "DD-r²SCAN": 0.13, "HISS": 0.02}, "Marcus's_barrier_eV": {"HSE06": 0.02, "DD-r²SCAN": 0.08, "HISS": 0.01}, "emitted_light_eV": {"DD-r²SCAN": 0.1}, "its_width_at_0_K_eV": {"DD-r²SCAN": 0.05}, "absorbed_light_that_frees_the_carrier_eV": {"HSE06": 0.08, "DD-r²SCAN": 0.15, "HISS": 0.07}, "no_cross_section": "No usable electron–phonon coupling was obtained."}, "hole_capture": {"reaction": "Ga_Si–Te_Si(0) + h⁺ → Ga_Si–Te_Si(+1)", "centre": "neutral", "energy_released_eV": {"HSE06": 1.08, "DD-r²SCAN": 1.03, "HISS": 1.37}, "barrier_rests_on_an_extended_curve_in": "HSE06, DD-r²SCAN and HISS", "barrier_on_the_curves_eV": {"HSE06": "over 2.5", "DD-r²SCAN": "over 2.5", "HISS": "over 2.5"}, "Marcus's_barrier_eV": {"HSE06": "over 2.5", "DD-r²SCAN": "over 2.5", "HISS": "over 2.5"}, "emitted_light_eV": {"HSE06": 1.06, "DD-r²SCAN": 1.0, "HISS": 1.34}, "its_width_at_0_K_eV": {"HSE06": 0.05, "DD-r²SCAN": 0.06, "HISS": 0.06}, "absorbed_light_that_frees_the_carrier_eV": {"HSE06": 1.1, "DD-r²SCAN": 1.05, "HISS": 1.39}, "no_cross_section": "No usable electron–phonon coupling was obtained."}, "agreement_between_methods": {"the_level_lies": {"in the gap's upper half": "HSE06, DD-r²SCAN and HISS"}, "the_lower_barrier_on_the_curves_is": {"the electron's": "HSE06, DD-r²SCAN and HISS"}, "the_electron's_capture_is": {"inverted": "HSE06, DD-r²SCAN and HISS"}, "the_hole's_capture_is": {"inverted": "HSE06, DD-r²SCAN and HISS"}, "range_of_λ_among_the_hybrids_as_percent_of_its_mean": 26}, "atoms_in_HSE06": {"orbital_that_takes_the_carrier": "By Löwdin's projections at x = 0.5 and one k-point, which can make like atoms differ, it has 7% on Si5 (mostly p), 7% on Si6 (mostly p) and 6% on Te1 (mostly s), and 32% on the half of the atoms that is furthest from the defect.", "bonds_and_near_distances_that_change_most_Å_from_+1_to_0": ["Si5–Te1 2.591 → 2.615", "Si6–Te1 2.591 → 2.614", "Si4–Te1 2.590 → 2.613", "Si7–Si5 2.353 → 2.340", "Si8–Si5 2.353 → 2.340", "Si6–Si9 2.353 → 2.340"], "columns": "atom | place at x = 0, in Å from the defect's middle | move to x = 1, in Å | moments at x = 0 and 1, in μB", "nearest_atoms": ["Ga1 | -0.79 -0.79 0.79 | 0.02 0.02 -0.02 | 0.00 0.01", "Te1 | 0.79 0.79 -0.79 | 0.02 0.02 -0.02 | 0.00 0.04", "Si1 | -2.00 0.84 2.00 | 0.01 0.00 -0.01 | 0.00 0.01", "Si2 | -2.00 -2.00 -0.84 | 0.01 0.01 0.00 | 0.00 0.01", "Si3 | 0.84 -2.00 2.00 | 0.00 0.01 -0.01 | 0.00 0.01", "Si4 | -0.71 2.28 -2.28 | -0.03 0.01 -0.01 | 0.00 0.06", "Si5 | 2.28 2.28 0.71 | 0.02 0.02 0.03 | 0.00 0.06", "Si6 | 2.28 -0.71 -2.28 | 0.01 -0.03 -0.01 | 0.00 0.06", "Si7 | 3.53 0.75 1.98 | 0.00 0.00 0.00 | 0.00 0.01", "Si8 | 0.75 3.53 1.98 | 0.00 0.00 0.00 | 0.00 0.01", "Si9 | 0.75 -1.98 -3.53 | 0.00 0.00 0.00 | 0.00 0.01"]}, "curves_in_HSE06": {"columns": "x | Q in u½Å | the cell's energy in eV above its own minimum, of Ga_Si–Te_Si(+1) | of Ga_Si–Te_Si(0). Brackets mark a point that the curve leaves out, as one charge's electrons are changing their state there or before it, and a dash one that wasn't obtained.", "points": ["-10.29 | -7.07 | 2.590 | –", "-7.55 | -5.19 | 1.399 | (1.509)", "-4.97 | -3.42 | 0.604 | (0.718)", "-2.43 | -1.67 | 0.143 | 0.228", "0.00 | 0.00 | 0.000 | 0.019", "0.25 | 0.17 | 0.001 | 0.010", "0.50 | 0.34 | 0.006 | 0.005", "0.75 | 0.52 | 0.013 | 0.001", "1.00 | 0.69 | 0.023 | 0.000", "3.74 | 2.57 | 0.317 | 0.138", "6.70 | 4.61 | 0.984 | 0.600", "9.72 | 6.68 | 1.987 | 1.392", "12.99 | 8.93 | (3.382) | 2.581"]}, "host_crystal": {"primitive_cell_Å": ["0.0000 2.7221 -2.7221", "-2.7221 -2.7221 0.0000", "0.0000 2.7221 2.7221"], "supercell_matrix": [[-3, -6, -3], [-3, 0, 3], [-3, 0, -3]], "nearest_image_Å": 16.3, "means_over_directions_in_HSE06": {"optical_permittivity": 11.22, "static_permittivity": 11.2}, "masses_of_one_band_and_valley_in_HSE06": {"electron": {"density_of_states": 0.32, "harmonic_mean": 0.26}, "hole": {"density_of_states": 0.57, "harmonic_mean": 0.22}}}, "notes_on_the_results": {"notes_with_values_in_HSE06_unless_they_name_another_method": ["In HSE06, DD-r²SCAN and HISS the carrier's orbital reaches across much of the cell, so its values may depend on the cell's size.", "In r²SCAN a carrier spread over the cell on relaxing, so there are no values."]}, "run_times": ["HSE06 relaxation and search for lower electronic states in our DFT code, 3 runs (216 atoms): 29 to 36 s each on one H100.", "HSE06 in our DFT code: both charges' relaxations, the points of both curves, and the searches for lower electronic states (216 atoms): 323 s on one H100.", "HSE06 relaxation of the perfect supercell, and band edges in the primitive cell, in our DFT code (216 atoms): 23 s on one H200.", "DD-r²SCAN in our DFT code: both charges' relaxations, the points of both curves, and the searches for lower electronic states (216 atoms): 597 s on one H100.", "DD-r²SCAN relaxation of the perfect supercell, and band edges in the primitive cell, in our DFT code (216 atoms): 19 s on one H200.", "HISS in our DFT code: both charges' relaxations, the points of both curves, and the searches for lower electronic states (216 atoms): 383 s on one H100.", "HISS relaxation of the perfect supercell, and band edges in the primitive cell, in our DFT code (216 atoms): 29 s on one H100.", "r²SCAN in our DFT code: both charges' relaxations, the points of both curves, and the searches for lower electronic states (216 atoms): 2,894 s on 32 vCPUs (AMD EPYC 9755).", "r²SCAN relaxation of the perfect supercell, and band edges in the primitive cell, in our DFT code (216 atoms): 34 s on 32 vCPUs (AMD EPYC)."]}